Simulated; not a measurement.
{"formula": "KH", "space_group": "Fm-3m", "property": "the cohesive energy, and the share of it that comes from correlation", "method": {"name": "AFQMC on cohesion, starting from the crystal as relaxed in r²SCAN", "program": "Our DFT code; VASP 6.6.1", "as_run": ["Our DFT code calculated the energy by auxiliary-field quantum Monte Carlo (AFQMC) for the structure that r²SCAN relaxed, in a supercell of 8 atoms at one k-point, with a basis made from PBEsol's orbitals. VASP carried it to the infinite crystal by the random-phase approximation (RPA) on Hartree–Fock orbitals."], "by_quantity": ["cohesive energy: AFQMC"], "in_general": "Auxiliary-field quantum Monte Carlo (AFQMC), without a constraint, in a supercell of up to 168 electrons, carried to the infinite crystal by Hartree–Fock and the random-phase approximation (RPA). It leaves out vibrations and spin–orbit coupling. Our DFT code does the random walk, with harder atomic datasets than a ground state's, at their own cutoff. VASP gives Hartree–Fock and the RPA. Our own scripts choose the supercells, extrapolate in the basis and the k-mesh, and add the parts.", "caveats": ["The error is judged from tests against measurements, the walk's noise and the supercell's shape."]}, "notes": ["Our DFT code calculated the energy by auxiliary-field quantum Monte Carlo (AFQMC) for the structure that r²SCAN relaxed, in a supercell of 8 atoms at one k-point, with a basis made from PBEsol's orbitals. VASP carried it to the infinite crystal by the random-phase approximation (RPA) on Hartree–Fock orbitals.", "The error is judged from tests against measurements, the walk's noise and the supercell's shape. Much of it cancels between two forms of one formula, whose corrections have differed by about 0.02 eV per atom in our runs. The walk had 104 orbitals, and was carried to a complete basis by walking with more for each electron in a cell of 2 atoms."], "caution": "Some of these results are doubtful; see the notes after them.", "structure": {"cell": {"a": 5.658}, "sites": [["K", "4a", 0, 0, 0], ["H", "4b", 0.5, 0.5, 0.5]], "relaxed_in": "r²SCAN", "starting_structure": "a measured one from the Crystallography Open Database"}, "values": {"cohesive_energy_by_AFQMC_in_eV_per_atom": 1.88, "correction_by_AFQMC_to_the_cohesive_energy_in_eV_per_atom": 0, "share_of_the_cohesive_energy_that_comes_from_correlation_in_%": 30}, "notes_on_the_results": {"notes": ["Cohesive energy by AFQMC: 1.88 ± 0.06 eV per atom, from free atoms that are calculated in the same way, without zero-point motion.", "r²SCAN itself gives 1.88 eV per atom, so the correction by AFQMC is 0.00 ± 0.06.", "That correction is no more than its error, so it doesn't settle whether the two methods disagree.", "On the same structure, Hartree–Fock gives 1.31 eV per atom, and with the RPA's correlation on its orbitals it gives 1.78. The walk adds 0.10 to that, since the RPA overstates the free atoms' correlation more than the crystal's. So correlation gives 30 ± 2% of the cohesive energy."], "on_the_method": {"uncertainty_of_the_calculation": {"cohesive energy": "0.06 eV per atom"}}}, "run_times": {"this_calculation": ["Our DFT code, PBEsol ground state (2 atoms, 80 k-points): 1 s on 4 vCPUs (AMD EPYC).", "Our DFT code, free-projection AFQMC energy with its PBEsol orbitals, 4 runs (1 k-point): from 5 s (2 atoms, 8 correlated electrons, 26 orbitals, statistical error of 0.7 meV per atom) to 2.0 min (8 atoms, 32 correlated electrons, 104 orbitals, statistical error of 0.5 meV per atom) on 16 vCPUs, summing to 2.9 min."]}}